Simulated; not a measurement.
{"formula": "RbFeRu2O8", "space_group": "C2/m", "property": "refractive index and optical absorption", "method": {"name": "r²SCAN+U by independent particles, moved to HSE06's gap, without excitons, local fields, phonons or spin–orbit coupling", "program": "dft", "known_error": "We have no test on magnets, and in our tests on 54 other crystals with direct gaps over 1.2 eV, it missed the refractive index measured below the gap by 3% on average."}, "notes": ["The onsets share the error of HSE06's gap. In our tests on 44 magnetic insulators of 3d metals, HSE06 missed the measured gap, mostly an edge of absorption, by 0.7 eV on average, and was usually too wide.", "The remaining notes are on the crystal's structure and ground state.", "r²SCAN+U can choose the wrong magnetic order, or give one to a crystal that really has none."], "caution": "Some of these results are doubtful; see the notes after them.", "structure": {"cell": {"a": 8.431, "b": 5.732, "c": 8.147, "beta": 97.92}, "sites": [["Rb", "2a", 0, 0, 0], ["Fe", "2c", 0, 0, 0.5], ["Ru", "4i", 0.3892, 0, 0.7016], ["O", "4i", 0.2344, 0, 0.5299], ["O", "4i", 0.3201, 0, 0.891], ["O", "8j", -0.0038, 0.244, 0.3201]], "relaxed_in": "r²SCAN+U (U = 2.5 eV on Fe)", "starting_structure": "a calculated one from the Alexandria database"}, "values": {"refractive_index_at_long_wavelengths": 2.29, "electronic_permittivity": 5.23, "refractive_index_at_589_nm": 2.59, "refractive_index_at_589_nm_by_polarisation": {"along b": 2.57, "perpendicular to the ab plane": 2.52, "along a": 2.73}, "birefringence_at_long_wavelengths": 0.129, "birefringence_at_589_nm": 0.209, "abbe_number": null, "onset_of_direct_absorption_at_1_per_μm_eV": 1.88, "onset_above_band_gap_eV": 0.1, "onset_of_direct_absorption_at_10_per_μm_eV": 2.36, "direct_absorption_at_589_nm_per_μm": 5.2, "efficiency_of_an_ideal_solar_cell_0.5_μm_thick_by_direct_absorption_percent": 23.6}, "ground_state": {"method": "r²SCAN+U", "program": "dft", "energy_above_hull_meV_per_atom": 91, "magnetic_order": "antiferromagnetic", "kind_of_order_is_decided_in_this_method": false}, "notes_on_the_results": {"notes": ["Every transition is moved up by 0.99 eV, which makes the least direct gap 1.78 eV, as in HSE06. That is also its band gap.", "The transition across r²SCAN+U's least direct gap is forbidden or nearly so: its Kane energy 2|p|²/m is under 0.01 eV. No transition at that point up to 3.0 eV higher has a mean Kane energy of 1 eV.", "Some polarisation reaches 1 per μm at 1.86 eV, and at 2.23 eV all of them do, a spread of 0.37 eV. The first polarisation lies along b and the last at 7° from c, 90° apart.", "Up to 9 eV, the mean ε₂, smoothed by 0.1 eV, has 5 peaks, of which the lowest in energy and the most prominent are 4.9 at 2.5 eV, 3.8 at 3.0 eV, 2.7 at 3.9 eV and 5.2 at 6.3 eV.", "Light of 589 nm lies above the direct gap, so the index there is the real part of a complex one, which we haven't tested and which can change fast with the wavelength. The mean index doesn't rise from 656 nm to 486, where it is 2.72 and 2.37, so it has no Abbe number.", "Sunlight (AM1.5G) offers 20.1 mA/cm² above the band gap of 1.78 eV, of which a film 500 nm thick on a mirror, with no reflection at its front, absorbs 17.3. With only the radiative loss of a perfect absorber with that gap, a film's efficiency would be 23.6%. That is as uncertain as the absorption near the edge.", "The shift exceeds the gap that it corrects, so the strength of the absorption near the edge is uncertain. Where that absorption is strong, the index is uncertain too, even at long wavelengths. In a magnet one shift for all transitions is crude, and those within an ion's own shell, which colour many such crystals, are missing.", "HSE06 can hold up moments and open a false gap in a compound of a 4d or 5d metal that is really a metal, as many ruthenates and molybdates are.", "The remaining notes are on the crystal's structure and ground state.", "The magnetic order is undecided, since the lowest states are too close to rank with confidence.", "The gap depends on the order: in r²SCAN+U and on the same k-points, another state, with a net moment of 1.0 μB per formula unit, has a gap that is 0.06 eV narrower.", "The crystal has moments on Ru, which has no U, and in our tests on such compounds the gap in r²SCAN+U was typically a third of HSE06's.", "The ground state leaves out spin–orbit coupling, which is strong on Ru, and can change or remove the moments, and with them the order and any gap."]}, "run_times": {"this_property": ["HSE06 single point with band energies (24 atoms, 30 k-points, bands at 6 k-points, spin-polarised): 63 s on 16 vCPUs (AMD EPYC).", "r²SCAN+U single point with independent-particle optics (24 atoms, 98 k-points, 215 bands, k·p interpolation between the k-points, spin-polarised): 3.2 min on 16 vCPUs (Intel Xeon).", "r²SCAN+U single point with independent-particle optics (24 atoms, 98 k-points, 1 k-point for the optics, 62 empty bands, spin-polarised): 40 s on 16 vCPUs (AMD EPYC).", "Together these used 78 vCPU-minutes."]}}